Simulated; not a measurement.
{"formula": "La2MgIn8", "space_group": "P4/mmm", "property": "surface energy and work function", "of": {"face": "(0 0 1)", "termination": "half a plane of Mg, with 2 In at 1.60 Å beneath it as cut"}, "method": {"name": "r²SCAN on a slab", "program": "dft", "known_error": "In our r²SCAN tests, work functions were 0.2 eV too low on average and up to 0.7 (37 faces of 16 crystals), and five elements' mean surface energies within 21% of measurement; compounds' are untested."}, "notes": ["The surface stress is rough: in our test on one face of a metal, it went from 0.8 to 1.9 N/m with the mesh and the thickness.", "The cut leaves half of one plane on each side, and a face that ends in a whole plane can have very different values.", "The cut breaks 16.7 Mg–In (2.92 Å) and 8.4 In–In (3.20 Å) bonds per nm², for the two new faces together.", "The slab is bare and stoichiometric. A learned potential (PET-OMat) chose its cut and starting positions, from which r²SCAN relaxed it. A reconstruction may have been missed, and no other thickness was tried."], "structure": {"cell": {"a": 4.893, "c": 12.397}, "sites": [["La", "2g", 0, 0, 0.3113], ["Mg", "1a", 0, 0, 0], ["In", "2e", 0, 0.5, 0.5], ["In", "2h", 0.5, 0.5, 0.3111], ["In", "4i", 0, 0.5, 0.1289]], "relaxed_in": "r²SCAN", "starting_structure": "a calculated one from the Alexandria database", "slab": {"atoms": 22, "thickness_A": 12.4, "surface_cell": {"a": 6.92, "b": 6.92, "gamma": 90.0}}}, "values": {"surface_energy_J_per_m2": 0.79, "work_function_eV": 3.72, "tensile_surface_stress_averaged_over_directions_N_per_m": 1.6, "outer_atoms_move_out_from_slab_middle_A": {"Mg": -0.2}}, "ground_state": {"method": "r²SCAN", "program": "dft", "energy_above_hull_meV_per_atom": 25, "magnetic_order": "none"}, "notes_on_the_results": {"notes": ["Another cut of this face gives 0.82 J/m², as the mean of its two sides."]}, "run_times": {"this_property": ["The learned potential PET-OMat, first guess at the structure, which DFT may not use (11 atoms): 9 s on 4 vCPUs (AMD EPYC).", "The learned potential PET-OMat, screening and relaxations of candidate slabs, 3 runs (at most 112 atoms): from 29 s (1 face) to 6.6 min (13 faces) on 16 vCPUs (AMD EPYC), summing to 7.7 min.", "r²SCAN relaxation in a fixed cell, 4 runs (cell with vacuum): from 14 s (11 atoms, 64 k-points, 4 steps) to 4.1 min (44 atoms, 18 k-points, 7 steps) on 16 vCPUs (Intel Xeon), summing to 6.4 min.", "r²SCAN single point, 7 runs: from 9 s (11 atoms, 864 k-points) to 2.1 min (11 atoms, 800 k-points) on 16 vCPUs, summing to 5.2 min.", "r²SCAN single point (11 atoms, 144 k-points, cell with vacuum): 41 s on 4 vCPUs (Intel Xeon).", "Together these used 5.2 vCPU-hours.", "These runs were for 4 cuts of its faces together."]}}